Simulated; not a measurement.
{"formula": "CaBi2O4", "space_group": "C2/m", "property": "point defect", "of": {"defect": "Pb on Bi's site"}, "method": {"name": "HSE06 supercell at one k-point, with the atoms held where r²SCAN left them after a search in PBEsol, and corrected for its size", "program": "VASP 6.6.1, with our DFT code for the band gap and the permittivities, and pydefect 0.10.1 for the correction", "known_error": "Only two deep acceptors' levels were checked, which were 0.06 and 0.13 eV deeper than measured; it binds localised holes less deeply than our study in r²SCAN, by up to 2 eV in the widest gaps."}, "notes": ["Charges from +1 to −1 were calculated, in a supercell of 56 atoms whose images lie 9.7 Å apart. There, at one mean-value k-point, away from Γ, VASP relaxed eight defect structures with PBEsol, and then, with r²SCAN, the best at each charge that the defect held. A relaxation stops, often at its first step in the second functional, once it is predicted to gain under 4 meV more in the first or 8 meV in the second, and that gain is counted. One that runs out of steps may have up to 50 meV left. The size correction (after Kumagai and Oba) uses a static permittivity of 7 to 43 by axis.", "Spin–orbit coupling is left out, and could move a level in the 6p shell of Pb by half an eV or more, though hardly one in its 6s shell.", "Only the nearest neighbours are listed, so longer bonds may be left out.", "In such a compound of Bi, HSE06's gap may be too wide as well as too narrow, and the levels' depths err with it."], "caution": "Some of these results are doubtful; see the notes after them.", "structure": {"cell": {"a": 11.241, "b": 3.519, "c": 6.653, "beta": 112.82}, "sites": [["Ca", "2a", 0, 0, 0], ["Bi", "4i", 0.2131, 0, 0.7294], ["O", "4i", 0.1831, 0, 0.3236], ["O", "4i", 0.368, 0, 0.0434]], "relaxed_in": "r²SCAN", "starting_structure": "a calculated one from the Alexandria database"}, "values": {"host_band_gap_eV": 2.91, "stable_charges": [1, -1], "further_charges_may_be_stable": true, "transition_levels": [{"charges": "+1/-1", "above_valence_band_eV": 0.97, "below_conduction_band_eV": 1.94}]}, "ground_state": {"method": "r²SCAN", "program": "our DFT code", "energy_above_hull_meV_per_atom": 27, "magnetic_order": "none"}, "notes_on_the_results": {"notes": ["VASP then ran HSE06 on four of the defect's structures and on the perfect cell, with the atoms held. Those are the states that were stable in r²SCAN or might become so, and the hybrid hasn't tested any other charge. The valence-band top is the perfect cell's highest level, moved by r²SCAN's step from its k-point to the true top, and the gap of 2.9 eV is HSE06's by our DFT code. These values leave out spin–orbit coupling, which narrows the ground state's gap by 0.07 eV.", "As the Fermi level rises through the gap, the defect's charge goes from +1 to −1. (+1/−1) lies 0.97 eV above the valence-band top and 1.94 eV below the conduction-band bottom. It takes more than one electron at once, but there the charge 0 lies 0.04 eV higher, so near that a negative U isn't shown.", "Counting from the valence-band top, the study from r²SCAN's energies, in the same gap, has (+1/0) unsettled at 0.79 eV; (0/−1) at 1.18 eV. That study's energy at a charge of 0 isn't plain r²SCAN's, whose self-interaction tends to spread a carrier. The trapped hole's energy is taken from its orbital, as calculated in the same structure without that carrier.", "At a charge of −1, it has 6 O at 2.35 to 2.76 Å, where Bi had 6 O at 2.14 to 2.70 Å. At a charge of +1, it has 6 O at 2.16 to 2.38 Å, where Bi had 4 O at 2.14 to 2.59 Å.", "With self-interaction taken out, the study in r²SCAN traps a hole 1.18 eV from the valence-band top, at a charge of 0. Methods can differ by half an eV or more on such a carrier, even on one structure.", "The remaining notes are on the crystal's structure and ground state.", "The crystal lies 27 meV per atom above another structure of this formula, one from the Materials Project in space group C2/c.", "Without spin–orbit coupling, a wide gap in r²SCAN of an oxide of Bi is typically within about 10% of the measured edge of absorption."]}, "run_times": {"this_property": ["Our DFT code, r²SCAN single point (7 atoms, 80 k-points): 6 s on 4 vCPUs (AMD EPYC).", "Our DFT code, HSE06 single point with band energies (7 atoms, 80 k-points, bands at 2 k-points): 36 s on 16 vCPUs (AMD EPYC).", "Our DFT code, r²SCAN single point with band energies (7 atoms, 225 k-points, bands at 4 k-points): 9 s on 4 vCPUs (AMD EPYC).", "Our DFT code, r²SCAN DFPT Γ-point phonons, permittivity and Born charges with their ground state (7 atoms, 120 k-points, further k-points of its own for the field's response): 20 s on 16 vCPUs (AMD EPYC).", "pydefect, finite-size charge corrections, 16 runs: 2 to 6 s each on 4 vCPUs, summing to 43 s.", "Its runs, timed or not, include those on the perfect crystal, and the semilocal search for the defect's structures."]}}